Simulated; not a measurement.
{"property": "binding energies and charge levels of a defect pair", "host": "silicon", "formula": "Si", "space_group": "Fd-3m", "defect": "B on a site of Si next to Se on a site of Si", "symbol": "B_Si–Se_Si", "method": "The defects' values and the gaps are calculated by DFT, and not measured. The main ones are the hybrid HSE06's, with r²SCAN's beside them where those were obtained. The program is the DFT code, a plane-wave PAW code, at 420 eV, with one mean-value k-point in each supercell. In every functional the cell is held at r²SCAN's lattice, and the host's sites and the distances between them are r²SCAN's. At each charge r²SCAN relaxed many starts in the small cell (sites, bonds made or broken, spins and random moves), and the best of those in the main cell. HSE06 then relaxed the best few at the charges that might be stable, with further starts where a carrier might settle on one atom. In the main cell the lowest states' energies add r²SCAN's change from that k-point to a 2×2×2 mesh. Charged cells have Kumagai and Oba's correction (Phys. Rev. B 89, 195205), by our own code, with the static permittivity. Band edges are the perfect crystal's in the same functional, a hybrid's from a coarse mesh plus r²SCAN's change to a fine one, and they aren't shifted to the measured gap. As a check of the size, r²SCAN's lowest structures were relaxed again in the large cell. There is no spin–orbit coupling, dispersion term or vibrational energy. Each run's spin is collinear and fixed. Open shells with no net spin were tried only on dangling bonds in a covalent crystal, or where some moments had turned over by themselves. Holes on separate anions were mostly tried only with parallel spins, so their net spin is undecided.", "known_error": "Against 60 measured levels of pairs, most of them in Si and none a deep one in an oxide, this method's HSE06 missed by 0.09 eV on average and by at most 0.42, so close levels or spins may be in the wrong order, and 14 of the 60 came out metastable or at or beyond a band's edge. Against 18 measured binding energies HSE06 missed by 0.21 eV on average and by at most 0.74, nearly always binding too strongly. Other functionals' values weren't checked against measurements. Levels in wide-gap oxides and nitrides are probably less sure, since they move with the share of exact exchange. The large cell moved about 95% of r²SCAN's levels and bindings by 0.09 eV or less, though it tends to move a layered host's further. Searching 61 defects again, with three times the random moves, found a lower state in HSE06 for 5 of them, by 0.2 to 0.5 eV, and at 7 of 183 stable charges.", "definitions": "The two parts are nearest neighbours of their kinds of site, and an interstitial lies beside its partner or on an atom beside it. A binding energy is the separate parts' energy less the pair's, so it's positive where they attract. At a fixed charge the parts share it in the cheapest way that their counted states allow, which may leave a hole (h⁺) or an electron (e⁻) to the crystal. At a given Fermi level each has its own stable charge, and electrons come and go at that level. A neutral defect is the lowest of its neutral state and its charged ones with their carriers given to the crystal, at the band's edge or self-trapped. Each charge has the lowest sites, shape and spin that were found for it, so a level may join states on unlike sites. Levels are thermodynamic. Stable charges, structures and unlabelled values are HSE06's. A level at or just beyond an edge is of a localised state, and may lie inside the real gap, above all where HSE06's is too narrow. Another functional's values are for the same charges, from its own valence band, and may lie outside its own gap. They're left out where no such state was obtained in it, or its lowest isn't counted. A state isn't counted if a carrier has over 30% of its weight spread on the far half of the atoms, so shallow, hydrogen-like levels are missing, and such a donor or acceptor shows as charged across the gap. Nor is one in which the host breaks down at an extreme charge, by joining its anions with more holes than the parts bring or by further atoms leaving their sites, though most that have a milder charge's shape do count, as do most pairs with v_O at +2. Such states weren't searched in full. A state's energy is its cell's less the perfect cell's, with its electrons exchanged at the valence band's top and no reservoir for its atoms. Its nearest atoms are in Å from its middle. An atom's moment is the spin in its share of the cell, which can be a neighbour's dangling bond's. A small v is a vacancy.", "notes_with_values_in_HSE06_unless_they_name_another_method": [], "band_gap_eV": {"HSE06": 1.14, "r2SCAN": 0.77}, "binding_energies": {"at_fixed_charge": [{"reaction": "B_Si(-1) + Se_Si(+2) → B_Si–Se_Si(+1)", "binding_eV": {"HSE06": 0.72, "r2SCAN": 0.72, "r2SCAN_in_the_large_cell": 0.7}}, {"reaction": "B_Si(-1) + Se_Si(+1) → B_Si–Se_Si(0)", "binding_eV": {"HSE06": 0.38, "r2SCAN": 0.4, "r2SCAN_in_the_large_cell": 0.39}}], "by_fermi_level_in_HSE06": [{"fermi_level": "the valence band's top", "reaction": "B_Si(-1) + Se_Si(+2) → B_Si–Se_Si(+1)", "binding_eV": {"HSE06": 0.72}}, {"fermi_level": "mid-gap", "reaction": "B_Si(-1) + Se_Si(+1) → B_Si–Se_Si(+1) + e⁻", "binding_eV": {"HSE06": 0.68}}, {"fermi_level": "the conduction band's bottom", "reaction": "B_Si(-1) + Se_Si(0) → B_Si–Se_Si(0) + e⁻", "binding_eV": {"HSE06": 0.14}}], "between_neutral_defects_in_HSE06": {"binding_eV": {"HSE06": 1.28}, "with_their_carriers_in_the_crystal": ["B_Si(-1)"]}, "further_apart_in_r2SCAN": {"charge": 1, "about": "Some pairings beyond nearest neighbours, on the nearest pair's kinds of site, each relaxed once at its spin, with no search. A negative energy means that it's bound more strongly.", "pairings": [{"sites_apart_Å": 3.85, "energy_above_the_nearest_pair_eV": {"r2SCAN": -0.01}}, {"sites_apart_Å": 4.52, "energy_above_the_nearest_pair_eV": {"r2SCAN": 0.13}}, {"sites_apart_Å": 5.45, "energy_above_the_nearest_pair_eV": {"r2SCAN": 0.2}}]}}, "stable_charges_in_HSE06": [1, 0], "charge_transition_levels": [{"transition": "(+1/0)", "above_valence_band_eV": {"HSE06": 0.87, "r2SCAN": 0.54, "r2SCAN_in_the_large_cell": 0.53}, "below_conduction_band_in_HSE06_eV": 0.27}], "levels_at_or_just_beyond_an_edge_in_HSE06": [{"transition": "(0/-1)", "above_valence_band_eV": {"HSE06": 1.19, "r2SCAN": 0.85, "r2SCAN_in_the_large_cell": 0.82}, "below_conduction_band_in_HSE06_eV": -0.04}], "parts_alone": {"B_Si": {"stable_charges_in_HSE06": [-1], "charge_transition_levels": []}, "Se_Si": {"stable_charges_in_HSE06": [2, 1, 0], "charge_transition_levels": [{"transition": "(+2/+1)", "above_valence_band_eV": {"HSE06": 0.54, "r2SCAN": 0.22, "r2SCAN_in_the_large_cell": 0.22}, "below_conduction_band_in_HSE06_eV": 0.61}, {"transition": "(+1/0)", "above_valence_band_eV": {"HSE06": 0.9, "r2SCAN": 0.58, "r2SCAN_in_the_large_cell": 0.57}, "below_conduction_band_in_HSE06_eV": 0.24}]}}, "states": [{"method": "HSE06, with r²SCAN's change to the finer mesh in its energy", "charge": 1, "stable_for_fermi_levels_eV": [0.0, 0.87], "net_spin_μB": 0, "structure": "One B lies on a 4-fold site of Si, with 3 Si at 2.08 Å and 1 Se at 2.43 Å. One Se lies on a 4-fold site of Si, with 1 B at 2.43 Å and 3 Si at 2.49 Å. Those two atoms are 2.43 Å apart.", "energy_eV": {"HSE06": -4353.127}, "of_which_Kumagai_Oba_correction_eV": 0.102, "nearest_atoms": ["B -0.70 0.70 0.70", "Se 0.70 -0.70 -0.70", "Si -1.82 1.82 -0.65", "Si 0.65 1.82 1.82", "Si -1.82 -0.65 1.82", "Si 2.19 -2.20 0.62", "Si -0.62 -2.20 -2.19", "Si 2.20 0.62 -2.20"]}, {"method": "HSE06, with r²SCAN's change to the finer mesh in its energy", "charge": 0, "stable_for_fermi_levels_eV": [0.87, 1.14], "net_spin_μB": 1, "structure": "One B lies on a 4-fold site of Si, with 3 Si at 2.06 to 2.08 Å and 1 Se at 2.36 Å. One Se lies on a 4-fold site of Si, with 1 B at 2.36 Å and 3 Si at 2.50 to 2.54 Å. Those two atoms are 2.36 Å apart. Its largest moments, in μB, are 0.13 on Si, 0.13 on Si and 0.10 on B.", "energy_eV": {"HSE06": -4352.256}, "of_which_Kumagai_Oba_correction_eV": 0, "nearest_atoms": ["B -0.68 0.69 0.68", "Se 0.68 -0.69 -0.68", "Si 0.64 1.80 1.81", "Si -1.81 1.80 -0.64", "Si -1.81 -0.64 1.81", "Si 2.19 0.62 -2.19", "Si 2.22 -2.21 0.64", "Si -0.65 -2.21 -2.22"]}, {"method": "HSE06, with r²SCAN's change to the finer mesh in its energy", "charge": -1, "stable_for_fermi_levels_eV": null, "net_spin_μB": 0, "structure": "One B lies on a 4-fold site of Si, with 3 Si at 2.05 to 2.07 Å and 1 Se at 2.37 Å. One Se lies on a 4-fold site of Si, with 1 B at 2.37 Å and 3 Si at 2.50 to 2.57 Å. Those two atoms are 2.37 Å apart.", "energy_eV": {"HSE06": -4351.069}, "of_which_Kumagai_Oba_correction_eV": 0.082}], "search": {"charges_tried": [-3, -2, -1, 0, 1, 2, 3], "r2SCAN_relaxations_in_the_small_cell": 291, "r2SCAN_relaxations_in_the_main_cell": 10, "HSE06_relaxations": 3}, "host_crystal": {"lattice": "relaxed in r²SCAN", "primitive_cell_Å": ["0.0000 2.7221 -2.7221", "-2.7221 -2.7221 0.0000", "0.0000 2.7221 2.7221"], "atoms_Å": ["Si -2.0415 0.6805 -2.0416", "Si -0.6805 2.0416 2.0416"], "static_permittivity_in_r2SCAN_xx_yy_zz": [11.7, 11.7, 11.7], "supercells": {"small": {"atoms": 64, "nearest_image_Å": 10.9}, "main": {"atoms": 216, "nearest_image_Å": 16.3, "matrix": [[-3, -6, -3], [-3, 0, 3], [-3, 0, -3]], "k_point": [0.23, -0.23, -0.25]}, "large": {"atoms": 512, "nearest_image_Å": 21.8}}}, "run_times": ["search of many r²SCAN relaxations, four at a time, in the small cell, 11 runs (64 atoms): 269 to 1,154 s each on 16 vCPUs (AMD EPYC).", "r²SCAN relaxation, in the main cell, 14 runs: 70 to 305 s each on 8 vCPUs (AMD EPYC).", "HSE06 band edges, in the primitive cell (2 atoms): 7 s on 32 vCPUs (AMD EPYC).", "r²SCAN band edges, in the primitive cell, 2 runs (2 atoms): 6 to 14 s each on 32 vCPUs (AMD EPYC).", "HSE06 relaxation, in the main cell, 4 runs: 7 to 18 s each on one H100.", "r²SCAN single point, in the main cell on 2×2×2 k-points, 12 runs: 87 to 600 s each on 16 vCPUs (AMD EPYC, Intel Xeon).", "r²SCAN single point, in the main cell, 3 runs: 60 to 176 s each on 8 vCPUs (AMD EPYC).", "r²SCAN relaxation, in the large cell: 113 s on 32 vCPUs (AMD EPYC).", "r²SCAN relaxation, in the large cell, 3 runs: 11 to 19 s each on one H100."]}